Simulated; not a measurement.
{"step": "SiCl3CH3* → SiCl2CH3* + Cl*", "face": "CoSi₂(110)", "about": "Part of a network of reactions for the thermal atomic layer deposition of CoSi2 on itself. The slab was cut from the crystal at rev-vdW-DF2's lattice (a = 5.349 Å), and is 7.6 Å thick, with its lowest 60% of atoms held and Co and Si outermost. In rev-vdW-DF2 its surface energy is 16% above that of the lowest face that was tried, (111), at chemical potentials midway between those of the film's equilibria with its two neighbouring solids. In rev-vdW-DF2's tests of this slab with Cl, CO and an adatom, a finer k-mesh than the energies' moved an energy of adsorption by up to 0.03 eV (1.8%), a wider cell (where the site was the same) by 0.02 eV (1.3%), and more held layers by 0.03 eV (1.8%), where the percentages are of those energies' mean size.", "method": "Plane-wave PAW DFT in our DFT code. rev-vdW-DF2 made the structures and vibrations, from starts that learned potentials proposed, and r²SCAN+rVV10, optB88-vdW and RPBE are single points on those structures. optB88-vdW is close kin to rev-vdW-DF2, so their agreement shows little, and RPBE has no dispersion, so it binds large fragments too weakly. A star marks what is adsorbed. Each fragment is alone in its cell on a clean face, where a film that grows is crowded and rough. Energies are electronic, with no zero-point energy unless they say so. The slab is Co30Si60, with its lowest 54 atoms held, in a cell of 1.21 nm² by 27.5 Å, with a dipole correction. Its k-mesh is 2×2 shifted for structures and 3×3 shifted for energies, which are extrapolated from a Gaussian smearing of 0.2 eV. Each energy had a search for lower electronic states. rev-vdW-DF2's also tested for a magnet, and the other methods have spin only where it found one. Wavenumbers are with the slab held still, so by the reduced mass the stretch of a bond to one of its atoms is too low, by up to about half where that atom is much the lighter. Reactants and products are each at their lowest found, and apart, from runs that aren't among those timed here. For a metal complex that any cycle doses, a whole silane, H2, O2, O3 and N2O, that is only among the forms in which it lands from the gas. Free molecules and solids were relaxed in rev-vdW-DF2 too, in cells and meshes of their own, and each method has one cutoff for them and the slab. Atoms count as bonded within 1.22 times the sum of their covalent radii plus 0.1 Å, and hollows of different stacking aren't told apart.", "search": "The learned potential PET-MAD began 18 scans and 40 guesses with the bonds half made, and refined the lowest, which it also tried at 24 other places. Another learned potential climbed from 32 copies of the lowest tops. DFT tried 4 of the lowest paths, and a lower one may exist. Moves between sites and conformers are taken to be faster than the step. One calculator jumped between all these structures, which is the likely cause of any warning on its trajectory's energy.", "known_errors": ["Against 15 barriers of small molecules on Ru, Rh, Ir and NiAl, derived from measurements (three are those of functionals that match molecular beams, one of them RPBE), the mean absolute error was 0.41 eV (46% of the mean size) in rev-vdW-DF2, 0.50 (55%) in r²SCAN+rVV10, 0.35 (39%) in optB88-vdW and 0.16 (18%) in RPBE. On average rev-vdW-DF2 put the 7 from the gas 0.56 eV (77%) too low, the 5 splittings on the surface 0.29 eV (31%) too low and the 3 recombinations 0.28 eV (22%) too high. In rev-vdW-DF2, 29 differences between them of over 0.2 eV (0.87 on average) were 58% off, and 86% had the right sign. So rev-vdW-DF2 missed our pass mark (0.2 eV and 25%, with differences under 50% off and 85% right in sign). RPBE met it. Trends between faces are barely tested. No measured case had a halogen, a precursor or a large ligand, or was on Mo or a silicide.", "A random 162 steps were searched again on PET-MAD alone, about three times as hard and from another seed. In rev-vdW-DF2 its top was over 0.1 eV lower (about 14% of a typical barrier) in 24, and that much higher in 11. Only 10 of the lower ones were converged saddles that lead to the products, and those were at most 0.5 eV lower.", "As a test of the program alone, VASP made r²SCAN+rVV10 single points on the same structures for 1099 steps of smaller fragments without spin. Its barriers differed from our DFT code's by a mean 0.004 eV (0.6% of their mean size), and by at most 0.03."], "outcome": "The top is a saddle that was converged on DFT's forces, with a negative curvature along its mode. DFT relaxations from its two sides gave the structures before and after it. Those could stop at 0.05 eV/Å, so either may be a shelf and no true minimum.", "top_above_the_reactants_eV": {"rev-vdW-DF2": 0.6, "r²SCAN+rVV10": 0.65, "optB88-vdW": 0.67, "RPBE": 1.0, "range": "0.40 eV, 55% of their mean size (0.07 eV without RPBE)"}, "top_above_the_free_molecule_eV": {"rev-vdW-DF2": 0.12, "r²SCAN+rVV10": 0.11, "optB88-vdW": 0.08, "RPBE": 1.26, "range": "1.18 eV, 301% of their mean size (0.04 eV without RPBE)", "signs": "agree"}, "reaction_energy_eV": {"rev-vdW-DF2": -0.77, "r²SCAN+rVV10": -0.93, "optB88-vdW": -0.66, "RPBE": -0.33, "range": "0.60 eV, 89% of their mean size (0.27 eV without RPBE)", "signs": "agree"}, "rates": {"about": "By transition-state theory, at kT/h over the highest in free energy of the top and the two sides, with no tunnelling, diffusion or count of equivalent paths. Where two fragments meet, a constant is per site, and is to be multiplied by both coverages. The adsorbate's atoms vibrate harmonically on a rigid slab, with imaginary modes and those under 50 cm⁻¹ raised to that, which understates the entropy of what is loosely bound.", "°C": [200, 300, 400], "forward": {"rev-vdW-DF2_zero_point_change_to_the_top_eV": -0.03, "rev-vdW-DF2_prefactor_over_the_top_at_300_°C_per_s": "5.0e+11", "log10_rate_constant_per_s": {"rev-vdW-DF2": [5.6, 6.7, 7.4], "r²SCAN+rVV10": [5.1, 6.2, 7.1], "optB88-vdW": [4.8, 6.0, 6.9], "RPBE": [1.3, 3.1, 4.4], "range": [4.3, 3.6, 3.0], "range_without_RPBE": [0.8, 0.7, 0.5]}}, "backward": {"rev-vdW-DF2_zero_point_change_to_the_top_eV": 0.0, "rev-vdW-DF2_prefactor_over_the_top_at_300_°C_per_s": "1.2e+12", "log10_rate_constant_per_s": {"rev-vdW-DF2": [-2.5, 0.0, 1.8], "r²SCAN+rVV10": [-4.7, -1.8, 0.3], "optB88-vdW": [-2.1, 0.4, 2.1], "RPBE": [-2.1, 0.3, 2.1], "range": [2.6, 2.2, 1.8], "range_without_RPBE": [2.6, 2.2, 1.8]}}, "from_the_gas": {"about": "Of an ideal gas that is trapped at every collision, and then either leaves or takes this step, on 15 sites a nm².", "collisions_per_site_and_s_at_10_Pa": [6600.0, 6000.0, 5500.0], "log10_chance_per_collision": {"rev-vdW-DF2": [-6.1, -5.7, -5.4], "r²SCAN+rVV10": [-6.1, -5.7, -5.4], "optB88-vdW": [-5.7, -5.4, -5.1], "RPBE": [-18.3, -15.8, -14.0], "range": [12.6, 10.4, 8.9], "range_without_RPBE": [0.4, 0.3, 0.3]}}}, "in_rev-vdW-DF2": {"apart": {"SiCl3CH3*": "Cl to 1 Co", "SiCl2CH3*": "Si to 1 Co", "Cl*": "Cl to 1 Co and 1 Si"}, "along_the_path": {"before": {"eV_against_the_top_on_the_structures_mesh": -0.59, "parting_Si5–Cl8_Å": 2.09, "bonded": "Cl to 1 Co"}, "top": {"eV_against_the_top_on_the_structures_mesh": 0.0, "parting_Si5–Cl8_Å": 2.32, "bonded": "Si to 1 Si; Cl to 1 Co (×2)"}, "after": {"eV_against_the_top_on_the_structures_mesh": -0.97, "parting_Si5–Cl8_Å": 3.77, "bonded": "Si to 1 Si; Cl to 1 Co; Cl to 1 Co and 1 Si"}}, "at_the_top": {"bonds_to_the_slab_Å": {"Si5–Si(s)": [2.61], "Cl7–Co(s)": [2.33], "Cl8–Co(s)": [2.32]}, "own_bonds_Å": {"C1–H2": 1.1, "C1–H3": 1.1, "C1–H4": 1.1, "C1–Si5": 1.88, "Si5–Cl6": 2.13, "Si5–Cl7": 2.23, "Si5–Cl8": 2.32}, "bader_charge_e": -0.35, "bader_charges_e": {"C1": -0.72, "H2": 0.03, "H3": 0.02, "H4": 0.05, "Si5": 2.22, "Cl6": -0.72, "Cl7": -0.64, "Cl8": -0.6}, "work_function_eV": {"clean": 5.09, "with_it": 5.39}, "d_band_centre_of_the_bonded_atoms_when_clean_eV": -1.17, "largest_move_of_a_slab_atom_Å": 0.18, "wavenumbers_cm-1": "31i 36 53 63 99 123 146 159 175 209 243 248 288 340 430 675 747 790 1214 1380 1392 2929 3005 3040", "structure_Å": "C1 0.00 0.00 3.16; H2 0.87 -0.67 3.04; H3 0.13 0.85 2.47; H4 -0.05 0.35 4.19; Si5 -1.56 -0.95 2.71; Cl6 -2.23 -1.45 4.68; Cl7 -3.35 0.35 2.43; Cl8 -1.51 -3.23 2.31; Si(s) -1.57 -1.03 0.11; Co(s) -3.51 0.37 0.11; Co(s) -2.14 -3.35 0.07"}}, "notes": ["SiCl3CH3* is taken as it lands from the gas, with no full bond from its Si to the slab. A form with one may be much lower, and may be the one in which it lands on another face.", "In RPBE the reactant lies above the free molecule at this structure, so that method's rates here mean little."], "run_times": ["a search for a fragment's poses with the learned potential PET-MAD (98 atoms): 860 s on 16 vCPUs (AMD EPYC).", "a search for a step's saddles with the learned potential PET-MAD (98 atoms): 3,142 s on 16 vCPUs (Intel Xeon).", "rev-vdW-DF2 search for a saddle and its ends in our DFT code, with the learned potential PET-MAD choosing the steps, 2 runs (98 atoms): 444 to 1,153 s each on 16 vCPUs (AMD EPYC).", "rev-vdW-DF2 relaxation of a slab in our DFT code (90 atoms): 25 s on 16 vCPUs (AMD EPYC).", "rev-vdW-DF2 single point on a slab in our DFT code, with a search for lower electronic states, 3 runs (90 to 98 atoms): 54 to 509 s each on 16 vCPUs (AMD EPYC, Intel Xeon).", "r²SCAN+rVV10 single point on a slab in our DFT code, with a search for lower electronic states, 2 runs (90 to 98 atoms): 174 to 262 s each on 16 vCPUs (AMD EPYC, Intel Xeon).", "optB88-vdW single point on a slab in our DFT code, with a search for lower electronic states, 2 runs (90 to 98 atoms): 74 to 86 s each on 16 vCPUs (AMD EPYC).", "RPBE single point on a slab in our DFT code, with a search for lower electronic states, 2 runs (90 to 98 atoms): 65 to 86 s each on 16 vCPUs (AMD EPYC, Intel Xeon).", "searches for saddles and their ends with a learned potential, and not DFT (98 atoms): 24 s on one shared H100.", "rev-vdW-DF2 force constants of an adsorbate by finite differences in our DFT code, 2 runs (98 atoms): 398 to 805 s each on 16 vCPUs (AMD EPYC, Intel Xeon)."]}